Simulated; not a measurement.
{"formula": "LaAgIn5", "space_group": "P4/mmm", "property": "relaxed structure and formation energy", "method": {"name": "r²SCAN", "program": "dft", "known_error": "On alloys and other crystals with few anions or none in our tests, it missed measured formation enthalpies by 0.05 eV per atom and volumes by 1.5% on average. Its competing phases and elements may have used any of our builds. Put on one zero, their energies agreed within 0.13 meV per atom in nine of ten, but about one magnetic run in fifty ended in another state."}, "notes": ["A learned potential took the relaxation's first steps, and DFT finished it. No distortion of lower symmetry was looked for, except any that an order of spins or orbitals brings, so the crystal may be unstable against one.", "The hull is built from a list of measured and predicted phases of these elements, in the same method. Most of those were relaxed by a learned potential and then loosely by DFT, which in a few left the potential's cell as it was.", "In our tests the cohesive energies of 22 transition metals missed by 0.4 eV per atom on average, and a compound carries its elements' errors in proportion.", "The states at the Fermi level are averaged over about 0.1 eV.", "A label such as In1 counts that element's sites, in the structure's order.", "The formation energy is relative to double hcp La, fcc Ag and tetragonal In.", "Our list of phases has no other structure of this formula, so none was compared."], "values": {"formation_energy_eV_per_atom": -0.359, "energy_above_hull_meV_per_atom": 11, "cohesive_energy_eV_per_atom": 3.04, "band_gap_eV": 0.0, "states_at_fermi_level_per_eV_per_atom": 0.44, "unenhanced_sommerfeld_coefficient_mJ_per_K2_per_mol_of_atoms": 1.04, "density_g_per_cm3": 7.53, "volume_Å3_per_atom": 25.86, "magnetic_order": "none", "dimensions_of_bonding": 3, "is_polar": false, "nearest_neighbours_Å": {"Ag–In": 2.88, "In–In": 3.09, "La–In": 3.33}, "neighbours": {"La": "12 In (8 at 3.33 and 4 at 3.44 Å)", "Ag": "8 In at 2.88 Å [cube]", "In1": "8 In at 3.33 Å and 4 La at 3.44 Å [cuboctahedron]", "In2": "2 Ag at 2.88 Å, 7 In (1 at 3.09, 2 at 3.33 and 4 at 3.44 Å) and 2 La at 3.33 Å"}, "shortest_distances_of_other_pairs_Å": {"La–Ag": 3.83}, "lowest_mixture_of_other_formulas": [{"formula": "LaIn3", "space_group": "P6_3/mmc", "share_of_atoms": 0.571, "formation_energy_eV_per_atom": -0.598, "structure_is_by_analogy": true}, {"formula": "AgIn2", "space_group": "Fm-3m", "share_of_atoms": 0.429, "formation_energy_eV_per_atom": -0.066, "structure_is_by_analogy": true}], "energy_above_that_mixture_meV_per_atom": 11}, "structure": {"cell": {"a": 4.863, "c": 7.653}, "sites": [["La", "1a", 0, 0, 0], ["Ag", "1b", 0, 0, 0.5], ["In", "1c", 0.5, 0.5, 0], ["In", "4i", 0, 0.5, 0.2979]], "relaxed_in": "r²SCAN", "before_relaxation": {"source": "a calculated one from the Alexandria database", "space_group": "P4/mmm", "cell": {"a": 4.891, "c": 7.71}, "sites": [["La", "1a", 0, 0, 0], ["Ag", "1b", 0, 0, 0.5], ["In", "1c", 0.5, 0.5, 0], ["In", "4i", 0, 0.5, 0.2948]]}}, "notes_on_the_results": {"notes": ["The AgIn₂ in the mixture lies 19 meV per atom below a measured form, which is in space group I4/mcm (COD 1509415).", "The relaxed crystal is itself among the listed phases, one from Alexandria.", "No moments survive from a start with parallel spins."]}, "run_times": {"relaxation_and_ground_state": ["The learned potential PET-MAD, first guess at the structure, which DFT may not use (7 atoms): 10 s on 4 vCPUs (Intel Xeon).", "r²SCAN single point, 4 runs (7 atoms): from 10 s (245 k-points, light settings) to 16 s (245 k-points, spin-polarised, light settings) on 4 vCPUs (Intel Xeon), summing to 49 s.", "r²SCAN relaxation (7 atoms, 216 k-points, 4 steps): 15 s on 4 vCPUs (Intel Xeon).", "r²SCAN relaxation (7 atoms, 490 k-points, 4 steps): 10 s on 16 vCPUs (AMD EPYC).", "r²SCAN single point with band energies (7 atoms, 256 k-points, bands at 144 k-points): 28 s on 4 vCPUs (Intel Xeon).", "Together these used 9.5 vCPU-minutes."]}}